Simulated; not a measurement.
{"formula": "La2MgCoZn", "space_group": "P4/mmm", "property": "plasma frequency and Fermi velocity", "method": {"name": "r²SCAN", "program": "The DFT code and BoltzTraP2 26.3.1", "known_error": "In our tests on 28 metals, its plasma frequencies missed the measured ones by 13% in the median and were mostly too high, most of all in the magnets Fe and FeSn, at 1.7 and 2.6 times the measured."}, "notes": ["BoltzTraP2 interpolated the bands from 384 irreducible k-points. The sums over the Fermi surface are at 300 K, without spin–orbit coupling. The plasma frequency is Drude's, unscreened. All electrons are taken to have one mean free path λ, which isn't calculated. Correlations that make electrons heavier are left out.", "The remaining notes are on the crystal's structure and ground state.", "r²SCAN puts the magnetic metals Cr, Fe and Co too low in energy beside many of their compounds, so one that has been made can seem unstable, most of all where that element is among its competing phases."], "values": {"plasma_frequency_eV": 3.48, "rms_fermi_velocity_1e5_m_per_s": 3.8, "resistivity_times_mean_free_path_1e-16_ohm_m2": 17.3, "lowest_plasma_frequency_eV": 3.27, "highest_plasma_frequency_eV": 3.58, "resistivity_times_mean_free_path_along_best_axis_1e-16_ohm_m2": 17.3, "resistivity_times_mean_free_path_along_worst_axis_1e-16_ohm_m2": 17.4}, "structure": {"cell": {"a": 5.212, "c": 4.828}, "sites": [["La", "2e", 0, 0.5, 0.5], ["Mg", "1a", 0, 0, 0], ["Co", "1d", 0.5, 0.5, 0.5], ["Zn", "1c", 0.5, 0.5, 0]], "relaxed_in": "r²SCAN", "starting_structure": "a calculated one from the Alexandria database"}, "ground_state": {"method": "r²SCAN", "program": "dft", "energy_above_hull_meV_per_atom": 146, "magnetic_order": "none"}, "notes_on_the_results": {"notes": ["The plasma frequency is 3.58 eV in the ab plane and 3.27 along c, with a root mean square of 3.48. On their own k-mesh, these sums have 0.84 states per eV and atom at the Fermi level.", "The resistivity times λ is 17.3 × 10⁻¹⁶ Ω m² in the ab plane and 17.4 along c, with a harmonic mean of 17.3."]}, "run_times": {"this_property": ["r²SCAN single point with band energies, 4 runs (5 atoms, 320 k-points): from 17 s (bands at 70 k-points) to 56 s (bands at 320 k-points) on 4 vCPUs (Intel Xeon), summing to 2.1 min.", "r²SCAN single point with band energies (5 atoms, 320 k-points, bands at 384 k-points): 10 s on 16 vCPUs (AMD EPYC).", "BoltzTraP2, band interpolation and Boltzmann transport, 3 runs (5 atoms, 6 bands): from 5 s (70 irreducible k-points) to 5 s (384 irreducible k-points) on 4 vCPUs (AMD EPYC), summing to 15 s.", "Together these used 12 vCPU-minutes."]}}